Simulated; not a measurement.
{"formula": "CuAsO4", "space_group": "C2/m", "property": "point defect", "of": {"defect": "interstitial Cu"}, "method": {"name": "HSE06 supercell at one k-point, with the atoms held where r²SCAN+rVV10 left them after a search in PBEsol, and corrected for its size", "program": "VASP 6.6.1, with our DFT code for the band gap and the permittivities, and pydefect 0.10.1 for the correction"}, "notes": ["Charges from +3 to +1 were calculated, in a supercell of 72 atoms whose images lie 9.6 Å apart. There, at one mean-value k-point, away from Γ, VASP relaxed eight defect structures with PBEsol, and then, with r²SCAN+rVV10, the best at each charge that the defect held. A relaxation stops, often at its first step in the second functional, once it is predicted to gain under 4 meV more in the first or 8 meV in the second, and that gain is counted. One that runs out of steps may have up to 50 meV left. The size correction (after Kumagai and Oba) uses a static permittivity of 4.5 to 18.0 by axis.", "Only its likeliest places were calculated, so a lower one may have been missed.", "The remaining notes are on the crystal's structure and ground state.", "In our tests on oxides and fluorides of Cu or Ag that is beyond divalent, the gap in r²SCAN+rVV10 was typically 45 to 65% narrower than HSE06's, which may itself be too wide."], "caution": "Some of these results are doubtful; see the notes after them.", "values": {"stable_charges": null, "transition_levels": null}, "structure": {"cell": {"a": 9.242, "b": 2.711, "c": 5.917, "beta": 122.2}, "sites": [["Cu", "2a", 0, 0, 0], ["As", "2d", 0, 0.5, 0.5], ["O", "4i", 0.1514, 0, 0.586], ["O", "4i", 0.4394, 0, 0.1384]], "relaxed_in": "r²SCAN+rVV10", "starting_structure": "a calculated one from the Alexandria database"}, "ground_state": {"method": "r²SCAN+rVV10", "program": "our DFT code", "energy_above_hull_meV_per_atom": 95, "magnetic_order": "none"}, "notes_on_the_results": {"notes": ["VASP then ran HSE06 on three of the defect's structures and on the perfect cell, with the atoms held. Those are the states that were stable in r²SCAN or might become so, with any other spin that lay lowest in PBEsol but that neither of the two could hold, and the hybrid hasn't tested any other charge. The valence-band top is the perfect cell's highest level, moved by r²SCAN's step from its k-point to the true top, and the gap of 2.1 eV is HSE06's by our DFT code.", "Its levels in HSE06 aren't settled, since not every run finished soundly.", "Counting from the valence-band top, the study from r²SCAN+rVV10's energies, in the same gap, has (+3/+2) at 0.08 eV; (+2/+1) at 1.34 eV; (+1/0) not settled. Not all of that study's levels are settled.", "These further numbers aren't settled. By HSE06's own states, at +3 and +2, the charge is +2 throughout the gap.", "The remaining notes are on the crystal's structure and ground state.", "Another structure of this formula, one built by analogy with a form of AuAsO₄, in space group C2/c, lies 16 meV per atom below the crystal."], "on_the_method": {"known_error": "This sort of defect wasn't checked systematically, but donors' levels deeper than 0.1 eV were 0.3 eV from measured ones on average, and anion vacancies' 0.5 eV."}}, "run_times": {"this_property": ["Our DFT code, r²SCAN single point, 2 runs (6 atoms): 6 s (144 k-points) and 8 s (675 k-points) on 4 vCPUs (AMD EPYC).", "Our DFT code, r²SCAN single point with band energies, 3 runs (6 atoms, 400 k-points): from 7 s (bands at 33 k-points) to 16 s (bands at 498 k-points) on 4 vCPUs (AMD EPYC), summing to 31 s.", "Our DFT code, HSE06 single point with band energies (6 atoms, 240 k-points, bands at 5 k-points): 69 s on 16 vCPUs (AMD EPYC).", "Our DFT code, r²SCAN single point with band energies (6 atoms, 288 k-points, bands at 4 k-points): 8 s on 4 vCPUs (AMD EPYC).", "Our DFT code, r²SCAN DFPT Γ-point phonons, permittivity and Born charges with their ground state (6 atoms, 400 k-points, further k-points of its own for the field's response): 18 s on 16 vCPUs (AMD EPYC).", "pydefect, finite-size charge corrections, 13 runs: 2 to 3 s each on 4 vCPUs (AMD EPYC), summing to 34 s.", "Its runs, timed or not, include those on the perfect crystal, and the semilocal search for the defect's structures."]}}